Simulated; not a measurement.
{"formula": "Ba3EuIr2O9", "space_group": "C2/c", "property": "plasma frequency and Fermi velocity", "method": {"name": "r²SCAN", "program": "The DFT code and BoltzTraP2 26.3.1", "known_error": "In our tests on 28 metals, its plasma frequencies missed the measured ones by 13% in the median and were mostly too high, most of all in the magnets Fe and FeSn, at 1.7 and 2.6 times the measured."}, "notes": ["BoltzTraP2 interpolated the bands from 2707 irreducible k-points. The sums over the Fermi surface are at 300 K, without spin–orbit coupling. The plasma frequency is Drude's, unscreened. All electrons are taken to have one mean free path λ, which isn't calculated. Correlations that make electrons heavier are left out.", "r²SCAN puts europium's filled 4f states too high, so the real crystal may be a semiconductor, with no Fermi surface.", "These are the figures of the magnetic order that is given, and can change much with that order.", "The remaining notes are on the crystal's structure and ground state.", "r²SCAN can make the volume of a compound of divalent Eu 5% too small. It also binds trivalent Eu too weakly, by about 0.6 eV for each Eu atom beyond its usual error, in our test against measurement.", "r²SCAN can choose the wrong magnetic order in a metal."], "caution": "Some of these results are doubtful; see the notes after them.", "structure": {"cell": {"a": 5.927, "b": 10.255, "c": 14.679, "beta": 91.03}, "sites": [["Ba", "4e", 0, 0.0012, 0.25], ["Ba", "8f", 0.0029, 0.3337, 0.5945], ["Eu", "4a", 0, 0, 0], ["Ir", "8f", 0.0078, 0.3335, 0.1656], ["O", "4e", 0, 0.4916, 0.25], ["O", "8f", 0.0187, 0.1786, 0.0895], ["O", "8f", 0.2135, 0.4115, 0.417], ["O", "8f", 0.2359, 0.2546, 0.2558], ["O", "8f", 0.2501, 0.0892, 0.9044]], "relaxed_in": "r²SCAN", "starting_structure": "a guess, made by putting other elements into another crystal's structure, and relaxing or resizing it with learned potentials"}, "values": {"plasma_frequency_eV": 0.5, "rms_fermi_velocity_1e5_m_per_s": 0.82, "resistivity_times_mean_free_path_1e-16_ohm_m2": 177, "lowest_plasma_frequency_eV": 0.4, "highest_plasma_frequency_eV": 0.6, "resistivity_times_mean_free_path_along_best_axis_1e-16_ohm_m2": 129, "resistivity_times_mean_free_path_along_worst_axis_1e-16_ohm_m2": 258, "spin_polarisation_of_current_percent": 97}, "ground_state": {"method": "r²SCAN", "program": "dft", "energy_above_hull_meV_per_atom": 2, "magnetic_order": "ferromagnetic"}, "notes_on_the_results": {"notes": ["The plasma frequency is 0.60 eV at 12° from a, 0.49 along b and 0.40 at 12° from the normal to the ab plane, with a root mean square of 0.50.", "The resistivity times λ is 129 × 10⁻¹⁶ Ω m² at 12° from a, 189 along b and 258 at 12° from the normal to the ab plane, with a harmonic mean of 177.", "The mean plasma frequency is 0.50 eV for the majority spin and 0.06 eV for the minority spin, which add in squares. In these sums the two spins have 0.21 and 0.00 states per eV and atom. With one relaxation time, the current's spin polarisation is 97%, in favour of the majority spin.", "In this method it has few carriers, whose number rests on a slight overlap of the bands, so these figures are only rough.", "The remaining notes are on the crystal's structure and ground state.", "Its Eu has a moment of about 6 μB, which marks it as trivalent, or nearly so. The real trivalent ion has no moment in its ground state, since its orbital moment, which is left out here, cancels its spin. r²SCAN also puts its one empty majority-spin 4f level at or just above the Fermi level, which closes any real gap or makes it far too narrow.", "r²SCAN puts europium's filled 4f states too high, which often closes a gap, and then makes its magnetic order unreliable. In that functional the crystal's electrons nearly fill whole bands, so the real one may well be a semiconductor.", "Spin–orbit coupling takes the ground state's density of states at the Fermi level from 0.26 to 0.38 per eV per atom."]}, "run_times": {"this_property": ["r²SCAN single point with band energies, 19 runs (30 atoms, 252 k-points, spin-polarised): from 3.1 min (bands at 57 k-points) to 9.7 min (bands at 338 k-points) on 16 vCPUs, summing to 1.8 h.", "BoltzTraP2, band interpolation and Boltzmann transport, 5 runs (30 atoms): from 4 s (18 bands, 394 irreducible k-points) to 37 s (18 bands, 2,707 irreducible k-points) on 4 vCPUs, summing to 59 s.", "Together these used 29 vCPU-hours."]}}